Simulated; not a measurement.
{"formula": "WPt8Zn2", "space_group": "C2/m", "property": "optical response and colour of a metal", "method": {"name": "r²SCAN", "program": "dft", "known_error": "In our tests on 21 metals, its reflectance near 633 nm missed the measured one by 4 percentage points in the median, but by 19 to 28 in copper, TiN and AuAl₂, and in an earlier test by 38 in VN."}, "notes": ["The spectrum is that of independent particles, without local fields or spin–orbit coupling. The free electrons' damping isn't calculated, but taken as 0.1 eV. The transitions between bands are smeared by 0.1 eV, and their lifetimes, which would smooth peaks and dips, are left out.", "A reflectance is a flat surface's at normal incidence, and the colour is that of its mirror reflection in daylight. They and ε are means over polarisations. The film is free-standing and has that mean ε, and the sunlight is AM1.5G. The sphere is far smaller than the wavelength, and a value for a range is a mean over photon energy.", "The lowest plasmon is taken as the first energy at which ε₁ rises through zero with an ε₂ under 2, or under 5 if that zero is sharp."], "structure": {"cell": {"a": 14.015, "b": 3.948, "c": 6.215, "beta": 106.76}, "sites": [["W", "2a", 0, 0, 0], ["Pt", "4i", 0.098, 0, 0.4483], ["Pt", "4i", 0.1815, 0, 0.9224], ["Pt", "4i", 0.3631, 0, 0.8186], ["Pt", "4i", 0.4553, 0, 0.2733], ["Zn", "4i", 0.2788, 0, 0.3634]], "relaxed_in": "r²SCAN", "starting_structure": "a calculated one from the Alexandria database"}, "values": {"unscreened_plasma_energy_of_free_electrons_eV": 2.78, "least_unscreened_plasma_energy_over_polarisations_eV": 2.38, "polarisation_of_plasmon_and_onset": "in the direction in which the crystal conducts best", "lowest_plasmon_eV": null, "interband_onset_eV": null, "reflectance_percent": {"450 nm": 64, "550 nm": 65, "633 nm": 64, "650 nm": 64}, "permittivity_at_633_nm": {"ε1": 1.0, "ε2": 40}, "interband_ε2": {"0.5 eV": 109, "0.75 eV": 61, "1 eV": 46, "1.25 eV": 38, "1.5 eV": 37, "2 eV": 40, "3 eV": 20, "5 eV": 6.5}, "colour_CIELAB": {"L*": 84, "a*": -1, "b*": 1, "C*": 1}, "sunlight_absorbed_by_an_opaque_piece_percent": 35, "daylight_through_a_10_nm_film_percent": 11, "width_of_hyperbolic_range_eV": 0.0, "absorption_of_a_small_sphere_in_water_um2_per_um3": {"400 to 700 nm": 9.3, "700 to 1350 nm": 3.4}, "mean_interband_ε2_from_800_to_2500_nm": 52}, "ground_state": {"method": "r²SCAN", "program": "dft", "energy_above_hull_meV_per_atom": 53, "magnetic_order": "none"}, "notes_on_the_results": {"notes": ["The free electrons' plasma energy is 2.78 eV (3.0 along b, 2.9 at 8° from c and 2.4 nearly perpendicular to the bc plane). The plasmon is given for light polarised in the direction in which the crystal conducts best. That polarisation's ε₁ first rises through zero at 1.05 eV, but with an ε₂ of 40 that is too damped to count as a plasmon. That polarisation has no plasmon up to 24 eV.", "For light polarised in the direction in which the crystal conducts best, the ε₂ of the transitions between bands is already over 1 at 0.3 eV, the lowest energy that is looked at, so no onset is given.", "At 633 nm, by axis, ε is −1.5 + 35i along b, −1.0 + 44i at 10° from c and 5.7 + 42i nearly perpendicular to the bc plane. Depending on the polarisation, the reflectance runs from 63 to 66%, a contrast of 3 points.", "The absorption of a small sphere of it in water has no strong, clear peak between 0.5 and 5 eV, but rises to 81 μm² per μm³ by 5 eV. The sphere's plasmon needs ε₁ near −3.5 and a small ε₂.", "From 6.19 eV to 7.03 eV, ε₁ is negative for one polarisation and positive for another, and that is the widest of several such stretches. But to count as hyperbolic it has to be larger in size than ε₂ in both, and no such range is 0.05 eV wide. Within that stretch it comes nearest at 6.80 eV, where ε is −0.76 + 5.5i at 29° from a and 0.35 + 5.8i along b."]}, "run_times": {"this_property": ["r²SCAN single point with independent-particle optics (11 atoms, 392 k-points, 196-point k-mesh for the optics, 188 bands, k·p interpolation between the k-points): 64 s on 16 vCPUs (AMD EPYC)."]}}